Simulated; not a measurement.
{"material": "amorphous SiO₂/largely crystalline HfO₂ with an oxide layer of 75% Sn and 25% Ce", "family": "dipole layers between amorphous silica and largely crystalline hafnia", "design": {"dopant": "Sn", "codopant": "Ce", "share": 25}, "added_cations_1e14_per_cm2": {"Ce": 1.81, "Sn": 5.44}, "method": "Learned potentials made this structure. NEP89 quenched the two films, and PET-MAD relaxed them, and then, with every mass set to 25 u, melted the middle of the stack at 5000 K, held it at 3200 K for 4.5 ps, cooled it to 1400 K in 9 ps and then to 100 K, and relaxed it. r²SCAN at 500 eV (PAW, Γ point, dipole correction) then relaxed it for up to 12 steps, towards 0.12 eV/Å. Atoms tagged 0 stayed where the potentials put them, and those tagged 2 moved as one body. The undoped stacks' and crystalline oxides' values were calculated beforehand in the DFT code, with the same PAW files. A threshold shift is the vacuum step of a blank, which is the same stack with a layer of HfO₂, less this stack's.", "check_against_measurements": "This method missed its check: for six elements, differences between mean shifts were 0.32 V off, where 0.25 was allowed and predicting no change gives 0.44. That supports a large change's direction, and not its size. The other quantities are unchecked. No measured shift was compared for Ce. No measured shift was compared for Sn.", "limits": "There is no silicon channel, gate metal or fixed charge, and the layer was put at the interface by hand. The potentials have no explicit long-range electrostatics. PET-MAD's energies favour large dipoles more than r²SCAN's do, so it probably exaggerates differences between layers. The slab's free faces can set its gap. The melt's height is fixed by an assumed volume for each oxide, which the added thickness mostly repeats.", "note": "This is one small glass. Its step scatters from glass to glass by 0.6 to 1.2 V, depending on the layer, so only the mean of many is a prediction. A state's shares are as the DFT code divides it among the atoms, and another division would give other shares.", "zero_of_the_shifts": "The blank only adds HfO₂ to HfO₂, which should shift nothing, yet its vacuum step lies 0.26 ± 0.05 V from that of the stack with no layer, for an unknown cause. So the zero of these shifts is unsure by about that much, and those from the blank were mostly more negative than the measured ones. This layer's mean shift is negative from the blank and positive from the stack with no layer, so the calculation doesn't show which way it moves a threshold.", "threshold_shift_of_all_cells_V": {"mean": -0.17, "standard_error": 0.061, "cells": 120, "mean_from_the_stack_with_no_layer": 0.108}, "r2SCAN": {"vacuum_step_hafnia_less_silica_eV": -1.151, "slab_gap_eV": 1.732, "highest_filled_state_shares": {"O": 0.93, "Si": 0.0, "Hf": 0.03, "Sn": 0.01, "Ce": 0.04}, "lowest_empty_state_shares": {"O": 0.04, "Si": 0.0, "Hf": 0.0, "Sn": 0.0, "Ce": 0.96}, "threshold_shift_V": -0.271, "largest_force_left_eV_per_angstrom": 0.12, "dopants": {"Ce": {"effective_coordination_number": 4.08, "oxygen_bond_angstrom": 2.156, "share_of_its_oxygens_on_Si": 0.0, "share_of_its_oxygens_on_Hf": 0.57}, "Sn": {"effective_coordination_number": 5.04, "oxygen_bond_angstrom": 2.029, "share_of_its_oxygens_on_Si": 0.38, "share_of_its_oxygens_on_Hf": 0.54}}, "Si_O_Si_bridges": 43, "oxygens_on_one_Si": 10, "O_O_bonds": 0}, "structure_from_the_learned_potentials": {"cell_angstrom": [10.5, 10.5, 29.0], "elements": "O O Si O O O O O O Si Si O Si Si Si O O O Si O O O Si O O O Si Si O O Si O O O Si O Si O O Si O O O O O Si O Si O Si Si O O Si Si Si O O O O O Si O O O O Si Si O O O O Hf Hf O Hf O O Hf O Hf O O Hf Hf O Hf O Hf O O O O O O Hf O O O O O Hf O Hf O O Hf Hf O O Hf O O O O O O O O O Hf O O O O Hf O O Hf Hf Hf O O Hf O Hf Hf O O O O O Hf O O O Sn Sn Ce O Sn O O O O Sn O O O O O Ce O O Sn O Sn O", "tags": "100001000111110101000100000111101001000111011101100111001001000100101010111212121111222121222211111122111121212122212122121122121111222222221122111111111111111111111111", "positions_angstrom": [[5.014, 4.573, 9.945], [2.27, 1.735, 8.223], [4.449, 5.534, 6.026], [8.019, 7.15, 5.033], [8.524, 3.012, 6.258], [0.153, 4.742, 10.385], [5.318, 6.712, 5.285], [0.569, 9.319, 8.473], [6.514, 10.289, 7.523], [3.033, 0.792, 9.373], [9.685, 7.423, 11.886], [6.2, 6.883, 11.803], [0.664, 0.925, 11.15], [4.662, 2.121, 11.494], [6.81, 8.898, 8.341], [8.262, 3.143, 13.423], [5.598, 1.404, 5.66], [8.328, 9.062, 8.911], [6.651, 0.181, 5.925], [6.735, 7.722, 7.231], [9.37, 0.597, 7.677], [4.582, 1.166, 12.842], [8.494, 4.187, 7.37], [1.124, 5.967, 8.149], [9.398, 8.479, 6.724], [2.342, 7.92, 7.002], [1.857, 1.486, 6.636], [9.883, 3.422, 9.963], [2.152, 0.514, 10.71], [10.337, 8.458, 12.953], [7.697, 2.612, 12.01], [7.057, 4.287, 8.071], [6.622, 5.67, 14.026], [2.818, 5.676, 5.932], [5.484, 4.293, 8.415], [6.108, 5.168, 17.89], [4.62, 2.615, 6.158], [8.17, 0.663, 5.488], [8.886, 5.684, 6.954], [5.422, 6.458, 13.163], [8.336, 8.23, 11.351], [8.502, 3.227, 10.769], [1.88, 10.378, 6.404], [4.28, 5.52, 12.464], [0.527, 1.056, 12.815], [1.075, 5.93, 9.838], [4.791, 5.529, 7.621], [3.835, 4.816, 11.074], [4.425, 1.345, 10.059], [1.972, 9.331, 7.637], [1.638, 6.504, 6.682], [7.755, 0.974, 12.145], [3.487, 3.267, 11.55], [8.22, 6.142, 14.21], [9.27, 1.555, 6.354], [6.573, 7.714, 5.611], [0.275, 7.129, 10.669], [0.367, 1.914, 6.077], [4.869, 4.063, 5.426], [6.123, 2.839, 11.678], [4.868, 2.918, 7.76], [9.285, 6.987, 6.072], [3.149, 9.836, 8.629], [8.966, 5.129, 15.234], [9.59, 3.572, 8.398], [6.321, 9.27, 5.139], [6.705, 8.268, 11.19], [9.541, 9.507, 7.98], [9.977, 10.379, 10.866], [3.066, 2.214, 5.838], [2.592, 5.634, 10.392], [0.346, 6.641, 5.68], [2.972, 1.728, 18.556], [8.099, 4.471, 19.871], [8.64, 2.79, 18.941], [3.068, 0.742, 22.43], [6.902, 0.623, 20.344], [8.317, 9.833, 21.951], [4.81, 4.911, 19.624], [6.566, 7.428, 23.964], [10.004, 1.567, 18.108], [2.708, 7.597, 16.2], [10.074, 5.387, 20.336], [6.669, 1.774, 18.646], [10.067, 5.989, 22.441], [3.063, 4.615, 23.914], [8.321, 3.324, 23.537], [3.244, 2.362, 16.674], [4.819, 8.576, 23.535], [8.184, 0.345, 18.0], [1.319, 7.105, 22.148], [4.816, 1.86, 22.144], [4.818, 7.107, 22.146], [3.065, 9.866, 23.898], [8.235, 7.594, 14.927], [8.311, 9.683, 19.796], [1.34, 0.322, 18.0], [1.151, 5.798, 18.372], [9.065, 6.173, 12.775], [10.055, 0.487, 20.111], [10.066, 7.427, 23.964], [3.068, 5.988, 22.441], [2.881, 0.422, 20.245], [1.513, 4.44, 19.838], [6.634, 5.875, 20.339], [6.069, 8.455, 9.694], [6.567, 5.992, 22.438], [8.108, 9.15, 16.09], [10.071, 2.175, 23.957], [9.767, 2.183, 16.281], [8.318, 8.579, 23.536], [6.248, 8.104, 16.732], [8.322, 4.584, 21.958], [1.322, 1.859, 22.139], [1.313, 9.831, 21.95], [10.003, 8.381, 20.226], [6.57, 9.871, 23.907], [8.171, 10.327, 14.318], [4.823, 9.832, 21.952], [10.072, 4.617, 23.915], [1.231, 9.614, 19.856], [3.068, 2.172, 23.964], [2.828, 8.378, 20.018], [6.282, 3.378, 19.811], [4.813, 4.581, 21.958], [4.817, 3.324, 23.539], [1.036, 8.283, 18.166], [6.568, 4.618, 23.909], [4.579, 9.411, 19.671], [6.744, 7.061, 18.368], [2.902, 7.056, 18.269], [3.003, 5.766, 20.323], [8.316, 7.108, 22.147], [10.069, 0.74, 22.431], [6.567, 2.178, 23.96], [1.318, 8.575, 23.535], [6.567, 0.742, 22.432], [3.07, 7.425, 23.967], [10.067, 9.869, 23.906], [8.319, 1.859, 22.144], [3.798, 9.118, 17.777], [1.006, 2.756, 18.846], [1.32, 3.324, 23.537], [1.318, 4.58, 21.956], [1.116, 3.33, 14.385], [5.836, 10.165, 15.299], [1.485, 9.308, 16.439], [4.46, 8.734, 15.787], [2.741, 2.013, 14.517], [0.403, 2.261, 10.31], [6.29, 0.192, 13.462], [6.037, 9.412, 12.063], [3.624, 5.145, 17.797], [2.865, 10.178, 15.283], [3.363, 3.313, 19.705], [9.712, 3.393, 14.759], [4.177, 3.455, 14.464], [8.483, 5.799, 18.386], [4.799, 7.576, 14.134], [6.203, 2.585, 16.856], [4.855, 0.824, 18.697], [4.968, 4.107, 16.303], [4.787, 7.096, 19.036], [6.545, 8.684, 19.694], [10.051, 6.951, 18.8], [10.094, 9.541, 16.026], [9.455, 10.219, 12.793], [8.559, 8.279, 18.038]]}, "structure_after_r2SCAN": {"cell_angstrom": [10.5, 10.5, 29.0], "elements": "O O Si O O O O O O Si Si O Si Si Si O O O Si O O O Si O O O Si Si O O Si O O O Si O Si O O Si O O O O O Si O Si O Si Si O O Si Si Si O O O O O Si O O O O Si Si O O O O Hf Hf O Hf O O Hf O Hf O O Hf Hf O Hf O Hf O O O O O O Hf O O O O O Hf O Hf O O Hf Hf O O Hf O O O O O O O O O Hf O O O O Hf O O Hf Hf Hf O O Hf O Hf Hf O O O O O Hf O O O Sn Sn Ce O Sn O O O O Sn O O O O O Ce O O Sn O Sn O", "tags": "100001000111110101000100000111101001000111011101100111001001000100101010111212121111222121222211111122111121212122212122121122121111222222221122111111111111111111111111", "positions_angstrom": [[4.977, 4.557, 9.917], [2.27, 1.735, 8.223], [4.449, 5.534, 6.026], [8.019, 7.15, 5.033], [8.524, 3.012, 6.258], [0.141, 4.692, 10.402], [5.318, 6.712, 5.285], [0.569, 9.319, 8.473], [6.514, 10.289, 7.523], [3.007, 0.776, 9.357], [9.589, 7.355, 11.794], [6.143, 6.748, 11.623], [0.592, 0.832, 11.083], [4.561, 2.082, 11.381], [6.81, 8.898, 8.341], [8.073, 2.926, 13.318], [5.598, 1.404, 5.66], [8.328, 9.038, 8.909], [6.651, 0.181, 5.925], [6.735, 7.722, 7.231], [9.37, 0.597, 7.677], [4.437, 1.07, 12.669], [8.494, 4.187, 7.37], [1.124, 5.967, 8.149], [9.398, 8.479, 6.724], [2.342, 7.92, 7.002], [1.857, 1.486, 6.636], [9.839, 3.395, 9.963], [2.122, 0.516, 10.702], [10.276, 8.369, 12.854], [7.568, 2.497, 11.855], [7.057, 4.287, 8.071], [6.518, 5.477, 13.813], [2.818, 5.676, 5.932], [5.484, 4.293, 8.415], [5.828, 4.869, 17.435], [4.62, 2.615, 6.158], [8.17, 0.663, 5.488], [8.886, 5.684, 6.954], [5.349, 6.309, 12.973], [8.219, 8.285, 11.405], [8.421, 3.204, 10.702], [1.88, 10.378, 6.404], [4.197, 5.358, 12.365], [0.39, 0.894, 12.739], [1.008, 5.902, 9.804], [4.791, 5.529, 7.621], [3.729, 4.739, 10.963], [4.429, 1.28, 9.966], [1.972, 9.331, 7.637], [1.638, 6.504, 6.682], [7.582, 0.852, 11.869], [3.347, 3.178, 11.328], [8.09, 6.018, 13.981], [9.27, 1.555, 6.354], [6.573, 7.714, 5.611], [0.129, 7.101, 10.539], [0.367, 1.914, 6.077], [4.869, 4.063, 5.426], [6.001, 2.806, 11.592], [4.868, 2.918, 7.76], [9.285, 6.987, 6.072], [3.149, 9.836, 8.629], [8.889, 5.05, 15.004], [9.59, 3.572, 8.398], [6.321, 9.27, 5.139], [6.575, 8.216, 11.162], [9.541, 9.507, 7.98], [9.94, 10.276, 10.731], [3.066, 2.214, 5.838], [2.526, 5.638, 10.348], [0.346, 6.641, 5.68], [2.692, 1.397, 18.123], [7.797, 4.129, 19.392], [8.344, 2.451, 18.456], [2.754, 0.402, 21.958], [6.591, 0.296, 19.868], [8.004, 9.494, 21.479], [4.504, 4.6, 19.171], [6.253, 7.089, 23.492], [9.744, 1.224, 17.669], [2.421, 7.342, 15.746], [9.77, 5.066, 19.865], [6.36, 1.461, 18.155], [9.754, 5.65, 21.969], [2.75, 4.276, 23.442], [8.007, 2.985, 23.065], [2.941, 2.101, 16.266], [4.505, 8.237, 23.063], [7.863, 0.022, 17.516], [1.005, 6.766, 21.676], [4.503, 1.52, 21.672], [4.504, 6.768, 21.674], [2.752, 9.526, 23.426], [8.018, 7.495, 14.591], [8.007, 9.36, 19.367], [1.096, 0.002, 17.567], [0.845, 5.472, 17.902], [8.943, 6.051, 12.549], [9.745, 0.144, 19.63], [9.752, 7.088, 23.492], [2.754, 5.649, 21.969], [2.593, 0.094, 19.805], [1.209, 4.116, 19.377], [6.335, 5.539, 19.873], [6.015, 8.486, 9.661], [6.253, 5.652, 21.966], [7.769, 9.023, 15.814], [9.758, 1.835, 23.485], [9.692, 1.976, 15.88], [8.004, 8.24, 23.064], [5.972, 7.874, 16.378], [8.009, 4.244, 21.486], [1.008, 1.52, 21.667], [1.0, 9.492, 21.478], [9.719, 8.041, 19.79], [6.256, 9.532, 23.435], [7.983, 10.269, 14.1], [4.51, 9.493, 21.48], [9.759, 4.278, 23.443], [0.945, 9.275, 19.405], [2.754, 1.832, 23.492], [2.532, 8.049, 19.575], [5.972, 3.062, 19.302], [4.5, 4.242, 21.486], [4.504, 2.985, 23.067], [0.733, 7.965, 17.708], [6.255, 4.279, 23.437], [4.293, 9.09, 19.264], [6.452, 6.752, 17.951], [2.603, 6.743, 17.799], [2.687, 5.444, 19.851], [8.003, 6.769, 21.675], [9.756, 0.401, 21.959], [6.254, 1.838, 23.488], [1.004, 8.236, 23.063], [6.254, 0.403, 21.96], [2.757, 7.086, 23.495], [9.754, 9.53, 23.434], [8.006, 1.52, 21.672], [3.497, 8.819, 17.373], [0.707, 2.398, 18.463], [1.007, 2.984, 23.065], [1.004, 4.24, 21.484], [0.954, 3.321, 13.962], [5.679, 9.971, 15.089], [1.192, 9.012, 15.988], [4.205, 8.567, 15.456], [2.411, 1.778, 14.185], [0.314, 2.199, 10.311], [6.137, 0.175, 13.306], [5.814, 9.231, 12.1], [3.328, 4.865, 17.322], [2.623, 9.931, 14.906], [3.075, 3.015, 19.205], [9.608, 3.314, 14.493], [3.865, 3.205, 14.073], [8.189, 5.492, 17.935], [4.651, 7.382, 13.914], [5.899, 2.276, 16.388], [4.557, 0.489, 18.24], [4.707, 3.891, 15.849], [4.488, 6.781, 18.58], [6.253, 8.341, 19.302], [9.761, 6.629, 18.348], [9.814, 9.457, 15.705], [9.271, 10.069, 12.605], [8.272, 7.98, 17.643]]}, "run_times": ["melt and quench of 2 cells with the learned potential PET-MAD, 64 runs (168 atoms): 2,030 to 7,468 s each on 4 vCPUs (AMD EPYC, Intel Xeon).", "r²SCAN relaxation, 128 runs (168 atoms): 374 to 7,427 s each on 16 vCPUs (AMD EPYC, Intel Xeon).", "HSE06 single point, 3 runs (168 atoms): 549 to 1,929 s each on 16 vCPUs (AMD EPYC, Intel Xeon)."]}